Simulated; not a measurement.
{"formula": "Ba3Si6O9N4", "space_group": "P3", "property": "infrared spectrum", "method": {"name": "r²SCAN, from the harmonic vibrations at Γ and the Born charges", "program": "dft", "known_error": "In our tests of r²SCAN on 200 measured infrared and Raman lines of 41 crystals, half of the frequencies were within 1.6% and nine in ten within 7%, soft ones worst, but no intensity was compared with a measurement."}, "notes": ["By symmetry, the optical modes are 21A + 21E, seen in both Raman and infrared spectra.", "Only a few kinds of bond are examined in naming a mode's motion, so it may also stretch others.", "The lines are at their harmonic, transverse frequencies. Stability away from Γ wasn't calculated. Intensities are areas, averaged over directions and for a mole of the formula as it's written. A relative one has the largest as 100. Brackets give the direction of the field that is absorbed. Only the main shares of the kinetic energy are given.", "The remaining notes are on the crystal's structure and ground state.", "The gap in r²SCAN is typically 20 to 30% too narrow, by our tests."], "structure": {"cell": {"a": 7.256, "c": 6.796}, "sites": [["Ba", "1a", 0, 0, 0], ["Ba", "1b", "1/3", "2/3", 0.1277], ["Ba", "1c", "2/3", "1/3", 0.1891], ["Si", "3d", 0.0403, 0.7868, 0.4843], ["Si", "3d", 0.451, 0.0738, 0.6962], ["O", "3d", 0.0097, 0.7205, 0.257], ["O", "3d", 0.1188, 0.4107, 0.5447], ["O", "3d", 0.3924, 0.016, 0.9226], ["N", "1a", 0, 0, 0.5333], ["N", "3d", 0.4251, 0.2942, 0.6319]], "relaxed_in": "r²SCAN", "starting_structure": "a calculated one from the Materials Project"}, "values": {"infrared_active_lines": 42, "strongest_line_cm-1": 878, "its_intensity_km_per_mol": 5093, "total_intensity_km_per_mol": 18000, "highest_polar_longitudinal_frequency_cm-1": 1105, "lines": [{"frequency_cm-1": 68, "symmetry": "A (∥ c)", "relative_intensity": 0, "raman_active": true, "kinetic_energy": "Ba 95%"}, {"frequency_cm-1": 88, "symmetry": "E (⊥ c)", "relative_intensity": 2, "raman_active": true, "kinetic_energy": "Ba 40%, O 22%, Si 22%"}, {"frequency_cm-1": 91, "symmetry": "A (∥ c)", "relative_intensity": 0, "raman_active": true, "kinetic_energy": "Ba 97%"}, {"frequency_cm-1": 106, "symmetry": "E (⊥ c)", "relative_intensity": 0, "raman_active": true, "kinetic_energy": "Ba 91%"}, {"frequency_cm-1": 118, "symmetry": "E (⊥ c)", "relative_intensity": 2, "raman_active": true, "kinetic_energy": "Ba 87%"}, {"frequency_cm-1": 136, "symmetry": "A (∥ c)", "relative_intensity": 8, "raman_active": true, "kinetic_energy": "Ba 46%, O 30%, Si 16%"}, {"frequency_cm-1": 142, "symmetry": "E (⊥ c)", "relative_intensity": 4, "raman_active": true, "kinetic_energy": "O 72%"}, {"frequency_cm-1": 171, "symmetry": "A (∥ c)", "relative_intensity": 0, "raman_active": true, "kinetic_energy": "O 73%"}, {"frequency_cm-1": 171, "symmetry": "E (⊥ c)", "relative_intensity": 2, "raman_active": true, "kinetic_energy": "O 49%, N 25%"}, {"frequency_cm-1": 214, "symmetry": "A (∥ c)", "relative_intensity": 0, "raman_active": true, "kinetic_energy": "O 64%, N 18%, Si 16%"}, {"frequency_cm-1": 251, "symmetry": "E (⊥ c)", "relative_intensity": 0, "raman_active": true, "kinetic_energy": "O 67%, Si 26%"}, {"frequency_cm-1": 256, "symmetry": "A (∥ c)", "relative_intensity": 0, "raman_active": true, "kinetic_energy": "O 56%, Si 24%, N 20%"}, {"frequency_cm-1": 290, "symmetry": "E (⊥ c)", "relative_intensity": 6, "raman_active": true, "kinetic_energy": "O 80%"}, {"frequency_cm-1": 305, "symmetry": "A (∥ c)", "relative_intensity": 0, "raman_active": true, "kinetic_energy": "O 60%, Si 35%"}, {"frequency_cm-1": 315, "symmetry": "E (⊥ c)", "relative_intensity": 2, "raman_active": true, "kinetic_energy": "O 82%"}, {"frequency_cm-1": 315, "symmetry": "A (∥ c)", "relative_intensity": 0, "raman_active": true, "kinetic_energy": "O 79%"}, {"frequency_cm-1": 346, "symmetry": "E (⊥ c)", "relative_intensity": 0, "raman_active": true, "kinetic_energy": "O 65%, Si 30%"}, {"frequency_cm-1": 366, "symmetry": "E (⊥ c)", "relative_intensity": 15, "raman_active": true, "kinetic_energy": "O 51%, Si 40%"}, {"frequency_cm-1": 369, "symmetry": "A (∥ c)", "relative_intensity": 0, "raman_active": true, "kinetic_energy": "O 77%, Si 21%"}, {"frequency_cm-1": 393, "symmetry": "A (∥ c)", "relative_intensity": 0, "raman_active": true, "kinetic_energy": "O 65%, Si 21%"}, {"frequency_cm-1": 396, "symmetry": "E (⊥ c)", "relative_intensity": 8, "raman_active": true, "kinetic_energy": "Si 35%, O 33%, N 32%"}, {"frequency_cm-1": 429, "symmetry": "A (∥ c)", "relative_intensity": 0, "raman_active": true, "kinetic_energy": "Si 55%, O 38%"}, {"frequency_cm-1": 434, "symmetry": "E (⊥ c)", "relative_intensity": 5, "raman_active": true, "kinetic_energy": "O 56%, Si 37%"}, {"frequency_cm-1": 471, "symmetry": "A (∥ c)", "relative_intensity": 0, "raman_active": true, "kinetic_energy": "Si 47%, O 43%"}, {"frequency_cm-1": 482, "symmetry": "E (⊥ c)", "relative_intensity": 25, "raman_active": true, "kinetic_energy": "O 39%, Si 37%, N 24%"}, {"frequency_cm-1": 519, "symmetry": "A (∥ c)", "relative_intensity": 1, "raman_active": true, "kinetic_energy": "N 52%, Si 25%, O 23%"}, {"frequency_cm-1": 556, "symmetry": "A (∥ c)", "relative_intensity": 6, "raman_active": true, "kinetic_energy": "N 54%, Si 24%, O 22%"}, {"frequency_cm-1": 632, "symmetry": "E (⊥ c)", "relative_intensity": 1, "raman_active": true, "kinetic_energy": "Si 72%, O 19%"}, {"frequency_cm-1": 639, "symmetry": "A (∥ c)", "relative_intensity": 0, "raman_active": true, "kinetic_energy": "Si 66%, O 20%"}, {"frequency_cm-1": 686, "symmetry": "E (⊥ c)", "relative_intensity": 4, "raman_active": true, "kinetic_energy": "Si 54%, O 37%"}, {"frequency_cm-1": 756, "symmetry": "A (∥ c)", "relative_intensity": 0, "raman_active": true, "kinetic_energy": "Si 66%, O 25%"}, {"frequency_cm-1": 878, "symmetry": "E (⊥ c)", "relative_intensity": 100, "raman_active": true, "kinetic_energy": "N 63%, Si 24%"}, {"frequency_cm-1": 892, "symmetry": "E (⊥ c)", "relative_intensity": 50, "raman_active": true, "kinetic_energy": "N 76%, Si 20%"}, {"frequency_cm-1": 894, "symmetry": "A (∥ c)", "relative_intensity": 0, "raman_active": true, "kinetic_energy": "N 75%, Si 19%"}, {"frequency_cm-1": 954, "symmetry": "A (∥ c)", "relative_intensity": 27, "raman_active": true, "kinetic_energy": "O 62%, Si 27%", "motion": "stretches Si–O"}, {"frequency_cm-1": 959, "symmetry": "E (⊥ c)", "relative_intensity": 2, "raman_active": true, "kinetic_energy": "O 57%, Si 36%", "motion": "stretches Si–O"}, {"frequency_cm-1": 963, "symmetry": "A (∥ c)", "relative_intensity": 31, "raman_active": true, "kinetic_energy": "O 48%, Si 30%, N 22%", "motion": "stretches Si–O"}, {"frequency_cm-1": 965, "symmetry": "E (⊥ c)", "relative_intensity": 0, "raman_active": true, "kinetic_energy": "N 45%, O 32%, Si 23%"}, {"frequency_cm-1": 981, "symmetry": "E (⊥ c)", "relative_intensity": 9, "raman_active": true, "kinetic_energy": "O 36%, Si 34%, N 30%", "motion": "stretches Si–O"}, {"frequency_cm-1": 1010, "symmetry": "A (∥ c)", "relative_intensity": 30, "raman_active": true, "kinetic_energy": "N 48%, O 29%, Si 23%", "motion": "stretches Si–O"}, {"frequency_cm-1": 1011, "symmetry": "E (⊥ c)", "relative_intensity": 6, "raman_active": true, "kinetic_energy": "O 59%, Si 22%, N 19%", "motion": "stretches Si–O"}, {"frequency_cm-1": 1045, "symmetry": "A (∥ c)", "relative_intensity": 2, "raman_active": true, "kinetic_energy": "O 57%, Si 42%", "motion": "stretches Si–O"}]}, "ground_state": {"method": "r²SCAN", "program": "dft", "energy_above_hull_meV_per_atom": 0, "magnetic_order": "none"}, "notes_on_the_results": {"notes": ["The Born charges, as means over directions and each element's atoms, are 2.69 for Ba, 3.11 for Si, −1.95 for O and −2.30 for N. A line's dipole needn't follow from the mean Born charges, since their principal values run from −3.07 to −1.18 for O and from −2.92 to −1.52 for N."]}, "run_times": {"this_property": ["r²SCAN DFPT Γ-point phonons, permittivity and Born charges with their ground state (22 atoms, 4×4×4 k-mesh, further k-points of its own for the field's response): 48 s on 16 vCPUs (AMD EPYC)."]}}